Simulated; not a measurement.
{"series": "Core levels after adsorption of compounds of Ti on bare W(110)", "what_changes": "the ligands", "about": "These values are gathered from the members' own records, and the series may have further members that aren't given here. A pair of members is compared in the methods that have both. The methods disagree on it if two put it in opposite orders, each by more than any stated margin, and it's otherwise too close to tell if one is within that margin. Signs are counted likewise. A percentage is null where the mean size is within the margin. Agreement between methods doesn't show that they're right.", "quantities": [{"quantity": "Ti 2p3/2 binding energy from the Fermi level, in eV", "methods_and_checks": ["Plane-wave PAW DFT in VASP 6.6.1, as the difference of total energies with and without a core hole, corrected on a surface for the hole's periodic images. Each functional takes the same structure, which r²SCAN+rVV10 in our DFT code relaxed, mostly from a learned potential's proposal. Each element's binding energies are tied to one measured line, so the functionals' agreement on their size shows little, and it's their changes between members that test them. The runs have a frozen core, and on our test molecules r²SCAN's 2p shifts of Al, Si, P and S were on average 6 to 7% larger than all-electron PySCF's, by up to 0.6 eV, and some metals' were off by as large a share or more. A small shift whose initial- and final-state parts nearly cancel can be off by a larger one. A member with unlike atoms of an element gives the sort that its note names. Unless the quantity names an element, that atom can be of another element from one member to the next, as the one that binds comes first. Outside metals each face has its own zero, its vacuum level, so a change of binding energy between faces includes that of their potentials, and spectra wouldn't show it as it stands. Members can differ in their site and coverage, and their own records have the known errors."], "members": [{"member": "TiCl4", "note": "2p3/2 of Ti in TiCl4, bonded to 4 Cl, and to 4 W of the surface; its own record has a doubt; its sort is unchecked against measurements. The runs have no spin, and for such a Ti cases with and without spin compare poorly.", "RPBE": 454.4, "PBEsol": 454.4}, {"member": "Ti(NMe2)4", "note": "2p3/2 of Ti in Ti(NMe2)4, bonded to 4 N; its own record has a doubt; its sort is unchecked against measurements. The runs have no spin, and for such a Ti cases with and without spin compare poorly.", "RPBE": 454.73, "PBEsol": 454.69}]}, {"quantity": "shift of the named atom's line from the free molecule's, in eV", "methods_and_checks": ["Plane-wave PAW DFT in VASP 6.6.1, as the difference of total energies with and without a core hole, corrected on a surface for the hole's periodic images. Each functional takes the same structure, which r²SCAN+rVV10 in our DFT code relaxed, mostly from a learned potential's proposal. Each element's binding energies are tied to one measured line, so the functionals' agreement on their size shows little, and it's their changes between members that test them. The runs have a frozen core, and on our test molecules r²SCAN's 2p shifts of Al, Si, P and S were on average 6 to 7% larger than all-electron PySCF's, by up to 0.6 eV, and some metals' were off by as large a share or more. A small shift whose initial- and final-state parts nearly cancel can be off by a larger one. A member with unlike atoms of an element gives the sort that its note names. Unless the quantity names an element, that atom can be of another element from one member to the next, as the one that binds comes first. Outside metals each face has its own zero, its vacuum level, so a change of binding energy between faces includes that of their potentials, and spectra wouldn't show it as it stands. Members can differ in their site and coverage, and their own records have the known errors."], "members": [{"member": "TiCl4", "note": "2p3/2 of Ti in TiCl4, bonded to 4 Cl, and to 4 W of the surface; counted from free TiCl4's Ti bonded to 4 Cl; its own record has a doubt; its sort is unchecked against measurements. The runs have no spin, and for such a Ti cases with and without spin compare poorly.", "RPBE": -5.51, "PBEsol": -5.24}, {"member": "Ti(NMe2)4", "note": "2p3/2 of Ti in Ti(NMe2)4, bonded to 4 N; counted from free Ti(NMe2)4's Ti bonded to 4 N; its own record has a doubt; its sort is unchecked against measurements. The runs have no spin, and for such a Ti cases with and without spin compare poorly.", "RPBE": -0.99, "PBEsol": -0.7}]}, {"quantity": "shift from the substrate's own line, of a surface atom that the species has changed, in eV", "methods_and_checks": ["Plane-wave PAW DFT in VASP 6.6.1, as the difference of total energies with and without a core hole, corrected on a surface for the hole's periodic images. Each functional takes the same structure, which r²SCAN+rVV10 in our DFT code relaxed, mostly from a learned potential's proposal. Each element's binding energies are tied to one measured line, so the functionals' agreement on their size shows little, and it's their changes between members that test them. The runs have a frozen core, and on our test molecules r²SCAN's 2p shifts of Al, Si, P and S were on average 6 to 7% larger than all-electron PySCF's, by up to 0.6 eV, and some metals' were off by as large a share or more. A small shift whose initial- and final-state parts nearly cancel can be off by a larger one. A member with unlike atoms of an element gives the sort that its note names. Unless the quantity names an element, that atom can be of another element from one member to the next, as the one that binds comes first. Outside metals each face has its own zero, its vacuum level, so a change of binding energy between faces includes that of their potentials, and spectra wouldn't show it as it stands. Members can differ in their site and coverage, and their own records have the known errors."], "members": [{"member": "TiCl4", "note": "4f7/2 of surface W bonded to 10 W, and to Cl and Ti of the species; its sort is unchecked against measurements", "r²SCAN": -0.19, "RPBE": -0.17, "PBEsol": -0.16}, {"member": "Ti(NMe2)4", "note": "4f7/2 of surface W bonded to 10 W, and to N of the species; its sort is unchecked against measurements", "r²SCAN": -0.1, "RPBE": -0.1, "PBEsol": -0.09}], "agreement": {"margin": 0.1, "all methods": {"on_each_member's_sign": {"agree": 1, "disagree": 0, "too_close_to_tell": 1}, "on_each_pair's_order": {"agree": 0, "disagree": 0, "too_close_to_tell": 1}}, "RPBE against r²SCAN": {"on_each_member's_sign": {"agree": 1, "disagree": 0, "too_close_to_tell": 1}, "on_each_pair's_order": {"agree": 0, "disagree": 0, "too_close_to_tell": 1}, "mean_difference": 0.01, "mean_absolute_difference_as_percent_of_the_mean_size": 6.9, "mean_absolute_difference_in_changes_between_members_as_percent_of_their_mean_size": null}, "PBEsol against r²SCAN": {"on_each_member's_sign": {"agree": 1, "disagree": 0, "too_close_to_tell": 1}, "on_each_pair's_order": {"agree": 0, "disagree": 0, "too_close_to_tell": 1}, "mean_difference": 0.02, "mean_absolute_difference_as_percent_of_the_mean_size": 13.8, "mean_absolute_difference_in_changes_between_members_as_percent_of_their_mean_size": null}}}]}